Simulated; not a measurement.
{"property": "segregation of a dopant, solute or vacancy to a planar fault", "host": "Ir", "host_structure": "fcc", "fault": "intrinsic stacking fault on (1 1 1)", "guest": "Y on a site of Ir", "series": ["Guests on sites of Ir at the intrinsic stacking fault on (1 1 1) in fcc Ir"], "definition": "A segregation energy is that of the cell with the guest at a site, less that with it at the reference, 12.2 Å from the fault's middle. A negative one means that the fault binds the guest.", "method": "r²SCAN, with plane waves and PAW, in a fixed periodic cell of 132 sites, in which the faults lie 24 Å apart and the guest 9.4 Å from its images. The learned potential PET-MAD, which knows no charge, relaxed 15 starts, with the guest or its neighbours pushed off each site. r²SCAN relaxed every atom, from each ideal site, keeping each start's symmetry. The plane waves faded out smoothly about a cutoff of 570 eV, with Gaussian smearing of 0.2 eV, and energies are taken to zero width. It was relaxed on 4×4×1 k-points, and its energy is on 7×7×2. The DFT code's search for lower electronic states ran on each final structure, on the coarser mesh, and included magnetic ones. PBEsol and RPBE repeated the main sites as single points on r²SCAN's structures, at 330 and 330 eV. The structures were scaled by 0.996 for PBEsol and 1.011 for RPBE, which brings the pure host to that functional's own volume. There is no spin–orbit coupling, and no vibration or temperature. Neighbours are listed out to 3.32 Å, or to 1.22 times the nearest one's distance if that is more.", "known_errors": "No segregation energy has been checked directly. The changes that they imply in an intrinsic fault's energy missed their check against four measured alloys of Cu and Ag, with 5 to 10% of solute: all fell, as measured, but the median error was 75% (8 mJ/m²), and the three of Cu fell too far. Wider or longer cells, or denser k-meshes, moved the energies of ten substitutional solutes in nonmagnetic elemental metals by 0.005 eV (5%) on average, and at most by 0.02. Larger cells weren't tried in compounds. A search with three times the starts and no symmetry changed one of 13 cases drawn at random, none of them an interstitial, by over 0.01 eV. That was Ni in TiN, by 0.06, which can leave its site in several directions. A metal's expansion is an estimate, corrected by the finer mesh's stress and a guessed stiffness, and can differ by 0.05 Å from its relaxed structure's.", "segregation_energy_on_the_site_nearest_the_fault's_middle_eV": {"r2SCAN": -0.457, "PBEsol": -0.409, "RPBE": -0.388}, "agreement": "The methods agree on the sign. They span 0.069, or 17% of their mean size.", "sites": [{"height_ang": -1.12, "segregation_energy_eV": {"r2SCAN": -0.457, "PBEsol": -0.409, "RPBE": -0.388}, "r2SCAN": {"without_the_guest": {"stacking": "hexagonal", "neighbours_ang": "9 Ir at 2.718, 3 Ir at 2.741", "bader_charge_e": -0.02}, "neighbours_ang": "9 Ir at 2.780, 3 Ir at 2.810", "move_off_the_site_ang": 0.06, "bader_charge_e": 1.62, "segregation_on_the_coarser_mesh_eV": -0.498}}, {"height_ang": -3.34, "segregation_energy_eV": {"r2SCAN": -0.218, "PBEsol": -0.177, "RPBE": -0.174}, "r2SCAN": {"without_the_guest": {"stacking": "cubic", "neighbours_ang": "6 Ir at 2.715, 6 Ir at 2.719", "bader_charge_e": 0.02}, "neighbours_ang": "6 Ir at 2.767, 3 Ir at 2.779, 3 Ir at 2.812", "move_off_the_site_ang": 0.04, "bader_charge_e": 1.62, "segregation_on_the_coarser_mesh_eV": -0.228}}, {"height_ang": -5.55, "segregation_energy_eV": {"r2SCAN": 0.081}, "r2SCAN": {"without_the_guest": {"stacking": "cubic", "neighbours_ang": "3 Ir at 2.713, 9 Ir at 2.720", "bader_charge_e": 0.0}, "neighbours_ang": "6 Ir at 2.769, 3 Ir at 2.787, 3 Ir at 2.793", "move_off_the_site_ang": 0.01, "bader_charge_e": 1.62, "segregation_on_the_coarser_mesh_eV": 0.059}}, {"height_ang": -10.0, "segregation_energy_eV": {"r2SCAN": -0.013}, "r2SCAN": {"without_the_guest": {"stacking": "cubic", "neighbours_ang": "12 Ir at 2.719", "bader_charge_e": 0.0}, "neighbours_ang": "6 Ir at 2.769, 6 Ir at 2.789", "move_off_the_site_ang": 0.0, "bader_charge_e": 1.62, "segregation_on_the_coarser_mesh_eV": -0.015}}, {"height_ang": -12.22, "role": "the reference", "stands_at_eV": 0.0, "r2SCAN": {"without_the_guest": {"stacking": "cubic", "neighbours_ang": "12 Ir at 2.719", "bader_charge_e": 0.0}, "neighbours_ang": "6 Ir at 2.770, 6 Ir at 2.789", "move_off_the_site_ang": 0.0, "bader_charge_e": 1.62}}], "change_in_the_fault's_energy_for_each_percent_of_those_sites_mJ_per_m2": {"about": "It's an estimate for dilute guests spread at random, with no segregation. One part sums the energies on the 6 atomic planes of Ir nearest the fault, and is uncertain by about 2.0, from the reference alone. The other is from the clean fault's energies in the DFT code under biaxial strains of ±2%, as each per cent changes the lattice by +0.189%, taken as alike along all axes.", "r2SCAN": -32.9, "its_parts": {"from_the_sites": -29.7, "from_the_lattice": -3.1}}, "relaxation_volume_at_the_reference_from_the_cell's_pressure_r2SCAN_ang3": 8.1, "clean_fault_r2SCAN": {"energy_mJ_per_m2": 437, "expansion_along_the_normal_ang": 0.01, "volume_for_each_site_ang3": 14.22}, "perfect_crystal_r2SCAN": {"space_group": "Fm-3m (225)", "unstrained_cell_to_which_the_indices_refer": {"a_ang": 3.845, "b_ang": 3.845, "c_ang": 3.845, "alpha": 90.0, "beta": 90.0, "gamma": 90.0}, "bulk_modulus_at_fixed_shape_and_sites_GPa": 377}, "structures_r2SCAN": {"about": "The atoms are those nearest the guest, in Å from it, with z along the fault's normal.", "cell_ang": [[8.157, -4.709, 0.0], [0.0, 9.419, 0.0], [0.0, 0.0, 24.431]], "at_a_height_of_-1.12_ang": ["Y 0.000 0.000 0.000", "Ir 1.426 0.823 2.236", "Ir 0.000 -1.647 2.236", "Ir -1.426 0.823 2.236", "Ir 1.390 2.408 -0.059", "Ir 2.780 0.000 -0.059", "Ir -1.391 -2.408 -0.059", "Ir 1.391 -2.408 -0.059", "Ir -2.780 0.000 -0.059", "Ir -1.390 2.408 -0.059", "Ir 1.384 0.799 -2.311", "Ir 0.000 -1.598 -2.311", "Ir -1.384 0.799 -2.311", "Ir -2.700 -1.559 2.186", "Ir 2.700 -1.559 2.186", "Ir 0.000 3.118 2.186", "Ir -2.703 -1.561 -2.268", "Ir 2.703 -1.561 -2.268", "Ir 0.000 3.121 -2.268", "Ir 0.000 0.000 4.394", "Ir 1.371 -3.928 2.200", "Ir -2.716 3.151 2.200", "Ir 4.078 2.354 -0.061", "Ir 0.000 -4.709 -0.061", "Ir -4.078 2.354 -0.061", "Ir 1.358 -3.927 -2.288", "Ir -2.722 3.139 -2.288", "Ir -1.359 -0.785 -4.494", "Ir 0.000 1.570 -4.494", "Ir 1.359 -0.785 -4.494"], "at_the_reference": ["Y 0.000 0.000 0.000", "Ir 1.385 2.399 0.000", "Ir 2.770 0.000 0.000", "Ir -1.385 -2.399 0.000", "Ir 1.385 -2.399 0.000", "Ir -2.770 0.000 0.000", "Ir -1.385 2.399 0.000", "Ir 1.390 0.803 -2.281", "Ir -1.390 -0.803 2.281", "Ir 1.390 -0.803 2.281", "Ir 0.000 -1.606 -2.281", "Ir 0.000 1.606 2.281", "Ir -1.390 0.803 -2.281", "Ir 2.707 1.563 2.215", "Ir -2.707 -1.563 -2.215", "Ir 0.000 -3.126 2.215", "Ir 2.707 -1.563 -2.215", "Ir -2.707 1.563 2.215", "Ir 0.000 3.126 -2.215", "Ir 4.078 2.355 0.000", "Ir 0.000 4.709 0.000", "Ir 4.078 -2.355 0.000", "Ir 2.722 -3.141 2.231", "Ir 1.359 -3.928 -2.231", "Ir -1.359 3.928 2.231", "Ir -2.722 3.141 -2.231", "Ir 1.361 0.786 4.454", "Ir -1.361 -0.786 -4.454", "Ir 0.000 -1.572 4.454", "Ir 1.361 -0.786 -4.454"]}, "run_times": ["r²SCAN relaxation of the perfect crystal, in the DFT code (1 atoms): 14 s on 8 vCPUs (AMD EPYC).", "r²SCAN relaxation of a fault, with single points of it and of the perfect crystal, in the DFT code, in which at least one calculation stopped for want of memory (11 atoms): 489 s on 16 vCPUs (AMD EPYC).", "a search of a guest's sites and forms on the learned potential PET-MAD (132 atoms): 56 s on 16 vCPUs (AMD EPYC).", "r²SCAN runs of the wide cell without a guest, in the DFT code, 2 runs (132 atoms): 83 to 470 s each on 16 vCPUs (AMD EPYC).", "r²SCAN relaxation and single point of a guest at one site, in the DFT code, 5 runs (132 atoms): 1,186 to 2,471 s each on 16 vCPUs (AMD EPYC).", "PBEsol search for the perfect crystal's volume, in the DFT code (1 atoms): 5 s on 8 vCPUs (AMD EPYC).", "PBEsol single points on r²SCAN's structures, in the DFT code, 3 runs (132 atoms): 423 to 845 s each on 16 vCPUs (AMD EPYC, Intel Xeon).", "RPBE search for the perfect crystal's volume, in the DFT code (1 atoms): 4 s on 8 vCPUs (AMD EPYC).", "RPBE single points on r²SCAN's structures, in the DFT code, 3 runs (132 atoms): 364 to 1,091 s each on 16 vCPUs (AMD EPYC, Intel Xeon)."]}